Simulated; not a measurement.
{"formula": "Tl2MoBr4Cl2", "space_group": "C2/m", "property": "band gap", "method": {"name": "HSE06, without phonons or spin–orbit coupling", "program": "dft", "known_error": "In our one test on a magnet of a 4d or 5d metal HSE06's gap was about 2 eV wider than the measured one, and in 44 magnetic insulators of 3d metals it missed by 0.7 eV on average."}, "notes": ["Whether the gap is direct is judged in the zone of the magnetic cell, which is twice as large as the crystal's primitive cell and folds its bands.", "Spin–orbit coupling, which is left out, may narrow this gap.", "In our tests on 202 insulators with thallium, it took 0.15 eV off the gap in the median, and up to 1.0.", "An atomic sphere holds only a third to three quarters of a 4d or 5d ion's spin.", "The remaining notes are on the crystal's structure and ground state.", "r²SCAN+U+rVV10 can choose the wrong magnetic order, or give one to a crystal that really has none.", "With a U, an order of the d orbitals can distort a crystal far more than it really does."], "caution": "The crystal's structure or ground state is in some doubt; see the notes after the results.", "values": {"band_gap_eV": 1.0, "gap_type": "indirect", "least_direct_gap_eV": 1.38, "band_gap_with_spin_orbit_eV": null, "sizes_of_the_largest_moments_within_atomic_spheres_μB": {"Mo": 1.38}}, "structure": {"cell": {"a": 10.046, "b": 10.905, "c": 6.884, "beta": 136.5}, "sites": [["Tl", "4h", 0, 0.2639, 0.5], ["Mo", "2a", 0, 0, 0], ["Br", "4g", 0, 0.2382, 0], ["Br", "4i", 0.2005, 0, 0.9039], ["Cl", "4i", 0.288, 0, 0.4916]], "relaxed_in": "r²SCAN+U+rVV10 (U = 2.7 eV on Mo)", "starting_structure": "a calculated one from the Alexandria database"}, "ground_state": {"method": "r²SCAN+U+rVV10", "program": "dft", "energy_above_hull_meV_per_atom": 18, "band_gap_eV": 0.64, "band_gap_with_spin_orbit_eV": 0.62, "magnetic_order": "antiferromagnetic"}, "notes_on_the_results": {"notes": ["HSE06 with spin–orbit coupling isn't set up here for magnets. The change that the coupling makes in r²SCAN+U+rVV10 would leave a gap of 0.98 eV, but what it does to this partly filled shell there needn't hold in HSE06.", "The remaining notes are on the crystal's structure and ground state.", "The gap in r²SCAN+U+rVV10 may be too narrow, but a U on Mo or W can also open a gap in a crystal that is really a metal."]}, "run_times": {"this_property": ["HSE06 single point with band energies, 2 runs (18 atoms, 18 k-points, bands at 7 k-points, spin-polarised): 66 to 80 s each on 32 vCPUs (Intel Xeon).", "PBEsol+U single point, 2 runs (18 atoms, 9 k-points, spin-polarised): 17 to 22 s each on 4 vCPUs (Intel Xeon).", "PBEsol+U search for the lowest filling of the orbitals (18 atoms, 9 k-points, spin-polarised, light settings): 1.9 min on 4 vCPUs (Intel Xeon).", "Together these used 88 vCPU-minutes."]}}